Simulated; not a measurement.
{"formula": "Ta5Mn4Pd", "space_group": "P4/mmm", "property": "Bader charges", "method": {"name": "r²SCAN, with Bader's analysis of the density", "program": "our DFT code", "known_error": "In our tests on over 100 crystals, our DFT code's and VASP's mean charges of an element differed by 0.01 e in the median, and by about 0.3 e at most, in perchlorates, where our DFT code's match a calculation with all the electrons."}, "notes": ["Sites are numbered by element in the order of the structure's list, and are given only where an element's atoms differ by 0.05 e or more.", "A Bader charge is not an oxidation state: in a salt it's usually smaller, and in an alloy it also counts how the atoms share the space.", "Our own script averages the atoms' charges, and gives any maximum of the density on a bond between two like atoms of a non-metal or metalloid to those atoms.", "Electrons between the atoms, as in an electride, count as an atom's unless the density has a maximum there.", "The values leave out spin–orbit coupling."], "values": {"mean_charges_e": {"Ta": 0.78, "Mn": -0.72, "Pd": -1.02}, "charges_of_unlike_sites_e": {"Ta1": 0.75, "Ta2": 0.74, "Ta3": 0.84}, "mean_basin_volumes_Å3": {"Ta": 14.6, "Mn": 13.5, "Pd": 18.9}}, "structure": {"cell": {"a": 3.017, "c": 16.056}, "sites": [["Ta", "1a", 0, 0, 0], ["Ta", "2g", 0, 0, 0.1904], ["Ta", "2g", 0, 0, 0.3809], ["Mn", "2h", 0.5, 0.5, 0.0951], ["Mn", "2h", 0.5, 0.5, 0.2862], ["Pd", "1d", 0.5, 0.5, 0.5]], "relaxed_in": "r²SCAN", "starting_structure": "a calculated one from the Alexandria database"}, "ground_state": {"method": "r²SCAN", "program": "our DFT code", "energy_above_hull_meV_per_atom": 76, "magnetic_order": "none"}, "run_times": {"this_property": ["Our DFT code, r²SCAN single point with Bader charges (10 atoms, 576 k-points): 55 s on 4 vCPUs (AMD EPYC)."]}}